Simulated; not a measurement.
{"formula": "Ti4AlC2Bi", "space_group": "P-6m2", "property": "Bader charges", "method": {"name": "r²SCAN, with Bader's analysis of the density", "program": "our DFT code", "known_error": "In our tests on over 100 crystals, our DFT code's and VASP's mean charges of an element differed by 0.01 e in the median, and by about 0.3 e at most, in perchlorates, where our DFT code's match a calculation with all the electrons."}, "notes": ["A Bader charge is not an oxidation state: in a salt it's usually smaller, and in an alloy it also counts how the atoms share the space.", "Our own script averages the atoms' charges, and gives any maximum of the density on a bond between two like atoms of a non-metal or metalloid to those atoms.", "Electrons between the atoms, as in an electride, count as an atom's unless the density has a maximum there.", "The values leave out spin–orbit coupling."], "values": {"mean_charges_e": {"Ti": 1.46, "Al": -0.81, "C": -2.12, "Bi": -0.78}, "mean_basin_volumes_Å3": {"Ti": 10.2, "Al": 23.7, "C": 14.0, "Bi": 26.7}}, "structure": {"cell": {"a": 3.173, "c": 13.655}, "sites": [["Ti", "2g", 0, 0, 0.3257], ["Ti", "2h", "1/3", "2/3", 0.1644], ["Al", "1a", 0, 0, 0], ["C", "2i", "2/3", "1/3", 0.2468], ["Bi", "1d", "1/3", "2/3", 0.5]], "relaxed_in": "r²SCAN", "starting_structure": "a calculated one from the Open Quantum Materials Database"}, "ground_state": {"method": "r²SCAN", "program": "our DFT code", "energy_above_hull_meV_per_atom": 69, "magnetic_order": "none"}, "run_times": {"this_property": ["Our DFT code, r²SCAN single point with Bader charges (8 atoms, 1,024 k-points): 31 s on 4 vCPUs (Intel Xeon)."]}}